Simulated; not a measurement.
{"step": "Al(CH3CH(CH2)CH3)3I* + Cu* → Al(CH3CH(CH2)CH3)2I* + Cu(CH3CH(CH2)CH3)*", "abbreviations": {"CH3CH(CH2)CH3": "isobutyl, C4H9"}, "face": "θ-CuAl₂(101)", "about": "Part of a network of reactions for the thermal atomic layer deposition of CuAl2 on itself. The slab was cut from the crystal at rev-vdW-DF2's lattice (a = 6.044, c = 4.870 Å), and is 6.3 Å thick, with its lowest 42% of atoms held and Al and Cu outermost. In rev-vdW-DF2 its surface energy is 20% above that of the lowest face that was tried, (001), at chemical potentials midway between those of the film's equilibria with its two neighbouring solids. In rev-vdW-DF2's tests of this slab with Cl, CO and an adatom, a finer k-mesh than the energies' moved an energy of adsorption by up to 0.03 eV (2.5%), a wider cell (where the site was the same) by 0.01 eV (1.1%), and more held layers by 0.11 eV (10.4%), where the percentages are of those energies' mean size. By rev-vdW-DF2's static energies this ending would take up more Al even at the film's Al-poor limit, so a lone fragment here binds to a face that would probably be partly covered. The film is taken to be this form of the crystal, though it may grow in another, or be amorphous.", "method": "Plane-wave PAW DFT in our DFT code. rev-vdW-DF2 made the structures and vibrations, from starts that learned potentials proposed, and r²SCAN+rVV10, optB88-vdW and RPBE are single points on those structures. optB88-vdW is close kin to rev-vdW-DF2, so their agreement shows little, and RPBE has no dispersion, so it binds large fragments too weakly. A star marks what is adsorbed. Each fragment is alone in its cell on a clean face, where a film that grows is crowded and rough. Energies are electronic, with no zero-point energy unless they say so. The slab is Al64Cu32, with its lowest 40 atoms held, in a cell of 1.88 nm² by 27.5 Å, with a dipole correction. Its k-mesh is 2×2 shifted for structures and 2×2 shifted for energies, which are extrapolated from a Gaussian smearing of 0.2 eV. Each energy had a search for lower electronic states. rev-vdW-DF2's also tested for a magnet, and the other methods have spin only where it found one. Wavenumbers are with the slab held still, so by the reduced mass the stretch of a bond to one of its atoms is too low, by up to about half where that atom is much the lighter. Reactants and products are each at their lowest found, and apart, from runs that aren't among those timed here. Atoms count as bonded within 1.22 times the sum of their covalent radii plus 0.1 Å, and hollows of different stacking aren't told apart.", "search": "The learned potential PET-MAD began 18 scans and 40 guesses with the bonds half made, and refined the lowest, which it also tried at 24 other places. Another learned potential climbed from 32 copies of the lowest tops. DFT tried 3 of the lowest paths, and a lower one may exist. Moves between sites and conformers are taken to be faster than the step. One calculator jumped between all these structures, which is the likely cause of any warning on its trajectory's energy.", "known_errors": ["Against 15 barriers of small molecules on Ru, Rh, Ir and NiAl, derived from measurements (three are those of functionals that match molecular beams, one of them RPBE), the mean absolute error was 0.41 eV (46% of the mean size) in rev-vdW-DF2, 0.50 (55%) in r²SCAN+rVV10, 0.35 (39%) in optB88-vdW and 0.16 (18%) in RPBE. On average rev-vdW-DF2 put the 7 from the gas 0.56 eV (77%) too low, the 5 splittings on the surface 0.29 eV (31%) too low and the 3 recombinations 0.28 eV (22%) too high. In rev-vdW-DF2, 29 differences between them of over 0.2 eV (0.87 on average) were 58% off, and 86% had the right sign. So rev-vdW-DF2 missed our pass mark (0.2 eV and 25%, with differences under 50% off and 85% right in sign). RPBE met it. Trends between faces are barely tested. No measured case had a halogen, a precursor or a large ligand, or was on Mo or a silicide.", "In all 26 whole reactions that were checked against tabulated enthalpies (of metal halides, carbonyls and RuO₄), all four methods put the way from the gaseous precursor to the film too far uphill, by a mean 1.6 to 1.9 eV a molecule (47% to 57% of the mean size). Their spread doesn't show this error, and how it's shared among the steps is unknown.", "A random 162 steps were searched again on PET-MAD alone, about three times as hard and from another seed. In rev-vdW-DF2 its top was over 0.1 eV lower (about 14% of a typical barrier) in 24, and that much higher in 11. Only 10 of the lower ones were converged saddles that lead to the products, and those were at most 0.5 eV lower.", "As a test of the program alone, VASP made r²SCAN+rVV10 single points on the same structures for 1099 steps of smaller fragments without spin. Its barriers differed from our DFT code's by a mean 0.004 eV (0.6% of their mean size), and by at most 0.03."], "outcome": "The top is a saddle that was converged on DFT's forces, with a negative curvature along its mode. DFT relaxations from its two sides gave the structures before and after it. Those could stop at 0.05 eV/Å, so either may be a shelf and no true minimum.", "top_above_the_reactants_eV": {"rev-vdW-DF2": 0.72, "r²SCAN+rVV10": 0.81, "optB88-vdW": 0.78, "RPBE": 0.96, "range": "0.24 eV, 29% of their mean size (0.09 eV without RPBE)"}, "reaction_energy_eV": {"rev-vdW-DF2": -0.31, "r²SCAN+rVV10": -0.55, "optB88-vdW": -0.2, "RPBE": -0.21, "range": "0.35 eV, 110% of their mean size (0.35 eV without RPBE)", "signs": "agree"}, "rates": {"about": "By transition-state theory, at kT/h over the highest in free energy of the top and the two sides, with no tunnelling, diffusion or count of equivalent paths. Where two fragments meet, a constant is per site, and is to be multiplied by both coverages. The adsorbate's atoms vibrate harmonically on a rigid slab, with imaginary modes and those under 50 cm⁻¹ raised to that, which understates the entropy of what is loosely bound.", "°C": [200, 300, 400], "forward": {"rev-vdW-DF2_zero_point_change_to_the_top_eV": 0.0, "rev-vdW-DF2_prefactor_over_the_top_at_300_°C_per_s": "2.9e+12", "log10_rate_constant_per_s": {"rev-vdW-DF2": [4.8, 6.2, 7.1], "r²SCAN+rVV10": [3.8, 5.3, 6.4], "optB88-vdW": [4.2, 5.6, 6.7], "RPBE": [2.3, 4.1, 5.3], "range": [2.5, 2.1, 1.8], "range_without_RPBE": [1.0, 0.9, 0.7]}}, "backward": {"rev-vdW-DF2_zero_point_change_to_the_top_eV": 0.02, "rev-vdW-DF2_prefactor_over_the_top_at_300_°C_per_s": "1.1e+12", "log10_rate_constant_per_s": {"rev-vdW-DF2": [0.9, 2.8, 4.2], "r²SCAN+rVV10": [-2.7, -0.2, 1.6], "optB88-vdW": [1.4, 3.3, 4.6], "RPBE": [-0.7, 1.6, 3.1], "range": [4.1, 3.5, 3.0], "range_without_RPBE": [4.1, 3.5, 3.0]}}}, "in_rev-vdW-DF2": {"apart": {"Al(CH3CH(CH2)CH3)3I*": "I to 1 Al and 1 Cu", "Cu*": "Cu to 5 Al and 1 Cu", "Al(CH3CH(CH2)CH3)2I*": "Al to 1 Al and 1 Cu; I to 1 Al and 1 Cu", "Cu(CH3CH(CH2)CH3)*": "Cu to 5 Al and 1 Cu; C to 1 Al"}, "along_the_path": {"before": {"eV_against_the_top_on_the_structures_mesh": -0.61, "parting_Al1–C2_Å": 2.0, "forming_C2–Cu42_Å": 2.96, "bonded": "I to 1 Al and 1 Cu; Cu to 5 Al and 1 Cu"}, "top": {"eV_against_the_top_on_the_structures_mesh": 0.0, "parting_Al1–C2_Å": 2.82, "forming_C2–Cu42_Å": 2.01, "bonded": "I to 1 Al and 1 Cu; Cu to 5 Al and 1 Cu"}, "after": {"eV_against_the_top_on_the_structures_mesh": -0.67, "parting_Al1–C2_Å": 3.97, "forming_C2–Cu42_Å": 2.01, "bonded": "Al to 1 Cu; I to 1 Al; Cu to 5 Al and 1 Cu"}}, "at_the_top": {"bonds_to_the_slab_Å": {"I41–Cu(s)": [2.97], "I41–Al(s)": [3.1], "Cu42–Al(s)": [2.46, 2.58, 2.63, 2.67, 2.67], "Cu42–Cu(s)": [2.53]}, "own_bonds_Å": {"C2–C5": 1.53, "C5–C7": 1.53, "C5–C11": 1.53, "Al1–C15": 1.98, "C15–C18": 1.54, "C18–C20": 1.53, "C18–C24": 1.53, "Al1–C28": 1.99, "C28–C31": 1.54, "C31–C33": 1.53, "C31–C37": 1.53, "Al1–I41": 2.71, "C2–Cu42": 2.01}, "bader_charge_e": -1.04, "bader_charges_e": {"Al1": 2.06, "C2": -0.26, "C5": 0.09, "C7": 0.02, "C11": 0.01, "C15": -0.68, "C18": 0.1, "C20": 0.02, "C24": 0.02, "C28": -0.68, "C31": 0.08, "C33": 0.02, "C37": 0.02, "I41": -0.64, "Cu42": -0.63}, "work_function_eV": {"clean": 4.58, "with_it": 4.15}, "d_band_centre_of_the_bonded_atoms_when_clean_eV": -3.3, "largest_move_of_a_slab_atom_Å": 0.2, "wavenumbers_cm-1": "43i 18 23 30 36 38 42 44 55 69 78 80 90 91 94 99 111 132 134 140 154 169 183 212 237 240 257 269 280 299 324 336 343 368 373 375 407 409 485 522 537 623 643 650 678 785 793 810 894 897 898 902 930 939 939 939 949 953 983 1003 1007 1024 1058 1083 1144 1160 1161 1165 1170 1171 1189 1190 1268 1300 1301 1302 1310 1315 1342 1345 1345 1358 1362 1362 1377 1381 1390 1421 1425 1428 1430 1431 1436 1440 1447 1448 1449 1450 1451 2827 2856 2862 2875 2876 2888 2891 2911 2911 2913 2916 2917 2921 2923 2950 2966 2975 2977 2979 2981 2984 2986 2996 2997 2997 3001 3002", "structure_Å": "Al1 0.00 0.00 3.22; C2 2.24 -1.49 2.38; H3 1.19 -1.80 2.44; H4 2.33 -0.40 2.52; C5 3.02 -2.25 3.46; H6 2.67 -1.88 4.44; C7 2.71 -3.75 3.40; H8 3.22 -4.29 4.21; H9 3.07 -4.18 2.45; H10 1.63 -3.95 3.47; C11 4.53 -2.01 3.40; H12 5.04 -2.47 4.27; H13 4.96 -2.45 2.49; H14 4.77 -0.93 3.40; C15 0.99 1.04 4.58; H16 0.13 1.43 5.17; H17 1.46 0.28 5.22; C18 1.99 2.20 4.36; H19 2.14 2.67 5.36; C20 1.46 3.29 3.43; H21 1.39 2.90 2.39; H22 0.47 3.66 3.72; H23 2.16 4.15 3.39; C24 3.36 1.73 3.89; H25 4.09 2.56 3.91; H26 3.76 0.92 4.53; H27 3.33 1.36 2.85; C28 -1.03 -1.67 3.55; H29 -0.59 -2.11 4.48; H30 -0.80 -2.39 2.75; C31 -2.56 -1.58 3.70; H32 -2.97 -1.09 2.80; C33 -3.18 -2.98 3.78; H34 -2.82 -3.51 4.68; H35 -2.91 -3.58 2.90; H36 -4.28 -2.93 3.83; C37 -2.96 -0.74 4.92; H38 -2.57 0.29 4.86; H39 -4.06 -0.67 5.01; H40 -2.58 -1.20 5.85; I41 -1.75 1.75 2.11; Cu42 2.75 -1.61 0.44; Cu(s) -0.26 0.61 -0.20; Al(s) -0.12 3.22 -0.09; Al(s) 3.22 -1.49 -1.97; Al(s) 2.31 0.79 -0.62; Al(s) 2.77 -4.06 -0.64; Cu(s) 4.92 -2.69 -0.30; Al(s) 4.89 -0.17 -0.02; Al(s) 0.23 -1.79 -0.05"}}, "notes": ["Whatever has over nine atoms other than H is in a wider cell than the rest. Each energy is taken against its own cell's clean slab."], "run_times": ["a search for a fragment's poses with the learned potential PET-MAD (137 atoms): 1,539 s on 16 vCPUs (AMD EPYC).", "a search for a step's saddles with the learned potential PET-MAD (138 atoms): 4,153 s on 16 vCPUs (AMD EPYC).", "rev-vdW-DF2 search for a saddle and its ends in our DFT code, with the learned potential PET-MAD choosing the steps, 2 runs (138 atoms): 982 to 2,040 s each on 16 vCPUs (AMD EPYC, Intel Xeon).", "rev-vdW-DF2 relaxation of a slab in our DFT code (96 atoms): 142 s on 16 vCPUs (Intel Xeon).", "rev-vdW-DF2 single point on a slab in our DFT code, with a search for lower electronic states, 3 runs (96 to 138 atoms): 43 to 407 s each on 16 vCPUs (AMD EPYC, Intel Xeon).", "r²SCAN+rVV10 single point on a slab in our DFT code, with a search for lower electronic states, 2 runs (96 to 138 atoms): 119 to 154 s each on 16 vCPUs (AMD EPYC).", "optB88-vdW single point on a slab in our DFT code, with a search for lower electronic states, 2 runs (96 to 138 atoms): 51 s each on 16 vCPUs (AMD EPYC, Intel Xeon).", "RPBE single point on a slab in our DFT code, with a search for lower electronic states, 2 runs (96 to 138 atoms): 25 to 90 s each on 16 vCPUs (AMD EPYC, Intel Xeon).", "searches for saddles and their ends with a learned potential, and not DFT (138 atoms): 18 s on one shared H100.", "rev-vdW-DF2 force constants of an adsorbate by finite differences in our DFT code, 7 runs (138 atoms): 1,203 to 2,755 s each on 16 vCPUs (AMD EPYC, Intel Xeon)."]}